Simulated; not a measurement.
{"material": "amorphous SiO₂/largely crystalline HfO₂ with an oxide layer of Ti, at 10.9×10¹⁴ cations/cm²", "family": "thinner and thicker dipole layers between amorphous silica and largely crystalline hafnia", "design": {"dopant": "Ti", "codopant": null, "share": 50, "cations": 12}, "added_cations_1e14_per_cm2": {"Ti": 10.88}, "method": "Learned potentials made this structure. NEP89 quenched the two films, and PET-MAD relaxed them, and then, with every mass set to 25 u, melted the middle of the stack at 5000 K, held it at 3200 K for 4.5 ps, cooled it to 1400 K in 9 ps and then to 100 K, and relaxed it. r²SCAN at 500 eV (PAW, Γ point, dipole correction) then relaxed it for up to 12 steps, towards 0.12 eV/Å. Atoms tagged 0 stayed where the potentials put them, and those tagged 2 moved as one body. The undoped stacks' and crystalline oxides' values were calculated beforehand in the DFT code, with the same PAW files. A threshold shift is the vacuum step of a blank, which is the same stack with a layer of HfO₂, less this stack's. The blank's layer has as many cations as this one. What HSE06 adds to the blank is taken from a blank with eight. No cell was tested for whether bonds still join the silica to the hafnia.", "check_against_measurements": "At this dose the method failed its check. With La, Al and Y, mean shifts from the blank were 0.37 V off, where predicting no shift gives 0.29, though the three came out in the measured order. From the stack with no layer, which wasn't the check's zero, they were 0.20 V off. The measured values were interpolated or scaled from other doses, and the other elements and quantities are unchecked at this one. Measured with Ti alone, in other stacks: about +0.25 V for 1 nm of its oxide (Maeng et al., Applied Physics Letters 96, 082905, 2010).", "limits": "There is no silicon channel, gate metal or fixed charge, and the layer was put at the interface by hand. The potentials have no explicit long-range electrostatics. PET-MAD's energies favour large dipoles more than r²SCAN's do, so it probably exaggerates differences between layers. The slab's free faces can set its gap. The melt's height is fixed by an assumed volume for each oxide, which the added thickness mostly repeats.", "note": "This is one small glass. Its step scatters from glass to glass by 0.6 to 1.2 V, depending on the layer, so only the mean of many is a prediction. A state's shares are as the DFT code divides it among the atoms, and another division would give other shares.", "zero_of_the_shifts": "The blank only adds HfO₂ to HfO₂, which should shift nothing, yet its vacuum step lies 0.41 ± 0.05 V from that of the stack with no layer, for an unknown cause. So the zero of these shifts is unsure by about that much, and those from the blank were mostly more negative than the measured ones. This layer's mean shift is negative from the blank and positive from the stack with no layer, so the calculation doesn't show which way it moves a threshold.", "threshold_shift_of_all_cells_V": {"mean": -0.198, "standard_error": 0.073, "cells": 126, "mean_from_the_stack_with_no_layer": 0.211}, "r2SCAN": {"vacuum_step_hafnia_less_silica_eV": -1.993, "slab_gap_eV": 3.101, "highest_filled_state_shares": {"O": 0.95, "Si": 0.0, "Hf": 0.04, "Ti": 0.0}, "lowest_empty_state_shares": {"O": 0.21, "Si": 0.0, "Hf": 0.01, "Ti": 0.78}, "threshold_shift_V": -0.329, "largest_force_left_eV_per_angstrom": 0.089, "dopants": {"Ti": {"effective_coordination_number": 4.37, "oxygen_bond_angstrom": 1.87, "share_of_its_oxygens_on_Si": 0.37, "share_of_its_oxygens_on_Hf": 0.29}}, "Si_O_Si_bridges": 41, "oxygens_on_one_Si": 14, "O_O_bonds": 0}, "structure_from_the_learned_potentials": {"cell_angstrom": [10.5, 10.5, 30.0], "elements": "O O O O O Si Si O Si Si Si Si O O O O O O Si O O O Si O Si Si O Si Si O O O O O O Si O O O O Si O O O O Si Si Si O O O Si Si Si O O O O O O O Si O O O Si O O Si Si O O Hf Hf O Hf Hf O Hf O O O O O Hf O O O O Hf O O Hf Hf Hf Hf Hf O Hf O O Hf Hf O O O O O O O O Hf O O Hf O Hf O O O O O Hf O O Hf O O O O O Hf O O O O Hf O Hf O O O Hf O Ti Ti O O O Ti O O O O O Ti O O O O O Ti Ti Ti O O Ti O O Ti Ti Ti O O O O O O O Ti", "tags": "111000101010110100111100010011000101110011101011010100111101110001110000212121122211121111122121111122212111222222222221211111122122211121121222111111111111111111111111111111111111", "positions_angstrom": [[7.51, 0.322, 10.03], [1.211, 7.737, 9.706], [9.781, 10.011, 10.344], [3.056, 2.138, 5.219], [9.836, 2.84, 7.512], [6.588, 8.017, 8.469], [9.435, 5.159, 12.158], [6.633, 6.939, 7.265], [2.719, 8.187, 9.267], [5.746, 5.693, 6.777], [5.102, 2.786, 11.411], [9.728, 3.36, 5.958], [8.252, 0.585, 12.654], [5.513, 5.95, 17.535], [7.892, 8.933, 8.314], [1.438, 9.894, 11.552], [4.562, 0.267, 6.387], [6.863, 2.815, 7.452], [7.936, 7.254, 10.812], [4.173, 1.532, 11.982], [6.467, 2.624, 12.269], [6.585, 7.271, 9.903], [1.737, 2.535, 6.053], [1.404, 1.349, 7.129], [3.181, 6.99, 6.632], [0.155, 6.49, 9.752], [0.522, 5.616, 8.461], [4.098, 9.515, 7.253], [10.436, 3.774, 17.656], [3.844, 9.386, 12.872], [2.936, 9.624, 8.405], [5.341, 8.984, 8.142], [10.031, 4.957, 6.083], [1.366, 3.345, 17.054], [1.696, 6.51, 6.231], [0.432, 0.532, 10.932], [10.089, 9.005, 13.442], [1.963, 7.742, 12.824], [3.284, 7.019, 8.267], [5.412, 4.876, 8.138], [4.766, 0.197, 12.741], [0.669, 1.509, 9.631], [3.584, 8.129, 10.617], [1.871, 3.975, 6.821], [4.45, 4.21, 11.788], [6.883, 3.196, 5.857], [3.492, 7.958, 12.215], [4.256, 5.167, 13.09], [3.531, 8.483, 6.13], [5.323, 4.769, 14.247], [0.426, 2.668, 5.097], [1.154, 9.154, 12.993], [5.512, 3.273, 8.252], [0.095, 1.511, 8.085], [0.058, 5.406, 10.972], [9.195, 7.181, 9.772], [2.709, 4.973, 13.542], [10.158, 5.818, 13.448], [6.562, 4.777, 5.728], [7.952, 8.627, 11.647], [5.924, 10.143, 11.807], [8.656, 10.109, 9.131], [9.449, 0.382, 7.987], [4.343, 6.039, 6.052], [8.344, 2.953, 5.25], [7.486, 10.181, 11.547], [5.401, 2.79, 9.805], [8.068, 5.972, 11.775], [0.892, 5.282, 6.923], [4.426, 1.811, 6.01], [4.299, 2.592, 7.433], [5.72, 2.302, 5.162], [7.377, 1.873, 24.473], [0.302, 2.87, 20.832], [2.124, 0.73, 24.892], [0.386, 8.197, 20.744], [3.876, 1.88, 24.472], [5.64, 9.597, 21.173], [9.214, 0.368, 19.396], [2.121, 5.983, 24.9], [0.374, 3.133, 22.894], [9.124, 8.423, 24.842], [5.924, 8.517, 17.082], [0.238, 8.848, 16.036], [3.884, 2.922, 20.741], [5.629, 0.729, 24.896], [9.812, 5.232, 17.306], [2.057, 4.298, 21.247], [2.174, 1.776, 20.986], [7.439, 3.042, 20.723], [9.06, 1.751, 20.938], [0.372, 5.658, 23.086], [3.872, 7.133, 24.47], [2.126, 0.35, 19.496], [9.125, 9.791, 23.363], [5.61, 5.642, 19.546], [7.324, 8.27, 20.796], [5.648, 4.282, 21.213], [8.909, 5.95, 19.071], [0.606, 6.79, 18.989], [9.122, 5.981, 24.903], [0.373, 1.876, 24.473], [5.625, 9.794, 23.367], [3.787, 1.697, 18.963], [5.624, 5.985, 24.899], [2.148, 9.558, 21.188], [3.976, 9.216, 15.872], [0.411, 4.191, 19.231], [7.376, 0.408, 23.075], [5.623, 3.171, 24.847], [9.125, 3.168, 24.855], [2.123, 9.797, 23.364], [2.121, 8.424, 24.836], [0.373, 8.384, 22.883], [7.375, 7.13, 24.472], [0.373, 0.411, 23.077], [9.124, 4.54, 23.38], [7.383, 3.131, 22.894], [5.62, 8.426, 24.842], [3.772, 6.936, 19.078], [3.875, 8.385, 22.884], [7.366, 1.732, 18.999], [2.171, 5.587, 19.698], [2.139, 7.033, 21.053], [2.164, 0.416, 17.303], [5.578, 0.499, 19.314], [9.16, 4.246, 21.239], [7.379, 8.38, 22.886], [3.873, 5.657, 23.087], [3.928, 9.662, 19.248], [3.877, 0.411, 23.08], [5.624, 4.545, 23.378], [2.126, 3.171, 24.847], [2.237, 8.054, 17.222], [6.672, 3.759, 16.76], [3.846, 4.434, 19.38], [0.372, 7.132, 24.469], [7.606, 9.351, 15.453], [3.894, 8.283, 20.747], [9.123, 0.724, 24.893], [9.106, 9.567, 21.151], [7.376, 5.657, 23.086], [2.121, 4.544, 23.376], [3.876, 3.133, 22.89], [9.436, 9.739, 15.015], [5.739, 10.022, 15.764], [0.403, 9.54, 19.272], [5.95, 0.761, 17.08], [9.163, 7.069, 20.755], [5.161, 4.783, 16.096], [8.818, 10.32, 17.41], [2.545, 1.834, 15.056], [7.21, 7.085, 19.113], [7.416, 4.564, 19.333], [0.542, 3.412, 14.394], [4.23, 7.478, 17.104], [3.933, 6.371, 15.823], [0.409, 1.526, 19.238], [10.053, 0.913, 14.946], [4.062, 3.487, 16.602], [7.3, 9.63, 19.232], [7.758, 8.809, 17.491], [2.771, 2.257, 16.751], [0.937, 1.693, 14.04], [7.678, 2.13, 15.014], [4.43, 6.732, 12.661], [7.936, 2.317, 13.225], [5.608, 1.792, 20.839], [5.567, 7.058, 21.004], [0.468, 7.226, 17.052], [7.519, 2.263, 16.872], [1.093, 5.14, 14.303], [1.744, 10.079, 14.23], [1.133, 6.146, 15.814], [9.07, 7.53, 17.552], [9.266, 2.706, 17.426], [8.994, 3.642, 12.495], [5.33, 0.456, 14.246], [0.414, 1.494, 12.264], [2.163, 9.566, 16.08]]}, "structure_after_r2SCAN": {"cell_angstrom": [10.5, 10.5, 30.0], "elements": "O O O O O Si Si O Si Si Si Si O O O O O O Si O O O Si O Si Si O Si Si O O O O O O Si O O O O Si O O O O Si Si Si O O O Si Si Si O O O O O O O Si O O O Si O O Si Si O O Hf Hf O Hf Hf O Hf O O O O O Hf O O O O Hf O O Hf Hf Hf Hf Hf O Hf O O Hf Hf O O O O O O O O Hf O O Hf O Hf O O O O O Hf O O Hf O O O O O Hf O O O O Hf O Hf O O O Hf O Ti Ti O O O Ti O O O O O Ti O O O O O Ti Ti Ti O O Ti O O Ti Ti Ti O O O O O O O Ti", "tags": "111000101010110100111100010011000101110011101011010100111101110001110000212121122211121111122121111122212111222222222221211111122122211121121222111111111111111111111111111111111111", "positions_angstrom": [[7.554, 0.403, 9.998], [1.213, 7.751, 9.7], [9.801, 10.041, 10.34], [3.056, 2.138, 5.219], [9.836, 2.84, 7.512], [6.588, 8.017, 8.469], [9.443, 5.287, 12.177], [6.633, 6.939, 7.265], [2.714, 8.201, 9.253], [5.746, 5.693, 6.777], [5.092, 2.932, 11.378], [9.728, 3.36, 5.958], [8.218, 0.67, 12.663], [5.528, 6.407, 17.376], [7.892, 8.933, 8.314], [1.483, 10.03, 11.508], [4.562, 0.267, 6.387], [6.863, 2.815, 7.452], [7.928, 7.329, 10.814], [4.119, 1.719, 11.944], [6.469, 2.755, 12.215], [6.581, 7.287, 9.907], [1.737, 2.535, 6.053], [1.404, 1.349, 7.129], [3.181, 6.99, 6.632], [0.151, 6.514, 9.737], [0.522, 5.616, 8.461], [4.098, 9.515, 7.253], [10.462, 4.235, 17.491], [3.859, 9.564, 12.845], [2.936, 9.624, 8.405], [5.341, 8.984, 8.142], [10.031, 4.957, 6.083], [1.344, 3.766, 16.802], [1.696, 6.51, 6.231], [0.424, 0.608, 10.894], [10.111, 9.224, 13.38], [1.988, 7.926, 12.855], [3.284, 7.019, 8.267], [5.412, 4.876, 8.138], [4.75, 0.387, 12.662], [0.672, 1.568, 9.606], [3.568, 8.23, 10.604], [1.871, 3.975, 6.821], [4.493, 4.392, 11.698], [6.883, 3.196, 5.857], [3.504, 8.129, 12.203], [4.304, 5.363, 12.989], [3.531, 8.483, 6.13], [5.379, 4.991, 14.136], [0.426, 2.668, 5.097], [1.182, 9.348, 12.965], [5.512, 3.273, 8.252], [0.095, 1.511, 8.085], [0.054, 5.454, 10.976], [9.197, 7.229, 9.787], [2.762, 5.179, 13.451], [10.172, 6.034, 13.416], [6.562, 4.777, 5.728], [7.897, 8.729, 11.613], [5.887, 10.33, 11.705], [8.666, 10.113, 9.127], [9.449, 0.382, 7.987], [4.343, 6.039, 6.052], [8.344, 2.953, 5.25], [7.461, 10.292, 11.518], [5.404, 2.816, 9.796], [8.065, 6.083, 11.817], [0.892, 5.282, 6.923], [4.426, 1.811, 6.01], [4.299, 2.592, 7.433], [5.72, 2.302, 5.162], [7.395, 2.529, 24.288], [0.341, 3.444, 20.66], [2.142, 1.386, 24.707], [0.406, 8.769, 20.58], [3.894, 2.536, 24.288], [5.653, 10.22, 21.001], [9.23, 0.925, 19.226], [2.139, 6.64, 24.715], [0.392, 3.789, 22.709], [9.142, 9.079, 24.657], [5.937, 8.944, 16.983], [0.24, 9.231, 15.941], [3.892, 3.509, 20.565], [5.647, 1.386, 24.711], [9.799, 5.695, 17.192], [2.08, 4.92, 21.078], [2.19, 2.38, 20.84], [7.434, 3.598, 20.545], [9.076, 2.377, 20.761], [0.39, 6.315, 22.901], [3.89, 7.79, 24.285], [2.138, 0.91, 19.361], [9.143, 10.447, 23.178], [5.631, 6.211, 19.391], [7.344, 8.828, 20.637], [5.66, 4.896, 21.048], [8.947, 6.395, 19.035], [0.594, 7.283, 18.871], [9.14, 6.638, 24.718], [0.391, 2.532, 24.288], [5.644, 10.45, 23.182], [3.782, 2.234, 18.814], [5.642, 6.642, 24.714], [2.162, 10.16, 21.029], [3.98, 9.67, 15.816], [0.526, 4.673, 19.022], [7.395, 1.064, 22.89], [5.642, 3.828, 24.662], [9.143, 3.824, 24.67], [2.141, 10.453, 23.179], [2.139, 9.081, 24.651], [0.391, 9.041, 22.698], [7.393, 7.786, 24.287], [0.391, 1.068, 22.892], [9.142, 5.196, 23.196], [7.402, 3.787, 22.709], [5.638, 9.082, 24.657], [3.834, 7.478, 18.937], [3.893, 9.042, 22.699], [7.383, 2.222, 18.848], [2.217, 6.173, 19.528], [2.171, 7.634, 20.879], [2.145, 0.865, 17.202], [5.578, 1.025, 19.181], [9.192, 4.922, 20.973], [7.397, 9.036, 22.701], [3.891, 6.314, 22.902], [3.935, 10.204, 19.085], [3.896, 1.068, 22.895], [5.642, 5.202, 23.193], [2.144, 3.827, 24.662], [2.248, 8.422, 17.072], [6.687, 4.16, 16.6], [3.861, 4.979, 19.195], [0.39, 7.788, 24.284], [7.616, 9.716, 15.366], [3.916, 8.858, 20.583], [9.141, 1.381, 24.708], [9.121, 10.188, 20.976], [7.394, 6.314, 22.901], [2.139, 5.2, 23.191], [3.894, 3.789, 22.706], [9.418, 10.081, 14.873], [5.754, 10.435, 15.698], [0.425, 10.075, 19.103], [5.932, 1.211, 16.985], [9.173, 7.682, 20.618], [5.194, 5.188, 15.963], [8.815, 10.777, 17.277], [2.6, 2.118, 14.935], [7.249, 7.57, 19.003], [7.397, 5.05, 19.129], [0.606, 3.683, 14.232], [4.247, 7.902, 16.91], [4.012, 6.808, 15.596], [0.43, 2.058, 19.112], [10.072, 1.244, 14.818], [4.031, 3.949, 16.464], [7.295, 10.138, 19.077], [7.779, 9.236, 17.389], [2.774, 2.67, 16.597], [0.975, 1.964, 13.903], [7.652, 2.332, 14.969], [4.488, 6.931, 12.608], [7.927, 2.446, 13.187], [5.625, 2.404, 20.655], [5.586, 7.662, 20.858], [0.447, 7.596, 16.905], [7.532, 2.671, 16.788], [1.159, 5.416, 14.233], [1.759, 10.351, 14.147], [1.188, 6.477, 15.72], [9.088, 7.974, 17.462], [9.286, 3.156, 17.321], [9.006, 3.776, 12.534], [5.364, 0.742, 14.12], [0.367, 1.622, 12.182], [2.153, 9.975, 16.009]]}, "run_times": ["melt and quench of 2 cells with the learned potential PET-MAD, 64 runs (180 atoms): 2,387 to 5,662 s each on 4 vCPUs (AMD EPYC, Intel Xeon).", "r²SCAN relaxation, 128 runs (180 atoms): 97 to 650 s each on 16 vCPUs (AMD EPYC, Intel Xeon).", "HSE06 single point, 4 runs (180 atoms): 464 to 600 s each on 16 vCPUs (AMD EPYC)."]}